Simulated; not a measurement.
{"property": "adsorption energy", "adsorbate": "CO", "adsorbate_name": "carbon monoxide", "adsorbate_formula": "CO", "surface": "bare monoclinic HfO₂(001)", "series": ["Adsorption of light diatomic gases on bare monoclinic HfO₂(001), changing the molecule", "Adsorption of CO on bare HfO₂, changing its form and face", "Adsorption of CO on monoclinic HfO₂(001), changing how the surface is ended"], "definition": "The energy of the slab with one adsorbate, less those of the relaxed clean slab and the free adsorbate, so that a negative one means binding. It has no zero-point, thermal or spin–orbit term.", "method": "Plane-wave PAW DFT, with a dipole correction and Gaussian smearing of 0.01 eV, extrapolated to none. r²SCAN+rVV10 relaxed the slabs at a cutoff of 570 eV with the Γ point. rev-vdW-DF2, RPBE-D3, HSE06-D3 and ωB97M-V are self-consistent single points on those structures, at 510 eV (570 for ωB97M-V). D3 is the dftd3 library's, with zero damping for RPBE and Becke–Johnson damping for HSE06. The free adsorbate is in a box, at Γ. The DFT code's cutoffs are the middle of a smooth edge, and its single points have its search for lower electronic states. The slab's runs have no spin, and that with the adsorbate was tested for a magnetic state.", "slab": "The slab was cut from the bulk crystal, with 4 trilayers, of which the lowest is held. Its back is bare and relaxed. Its cell has 64 O and 32 Hf, and one adsorbate on one side, which is 0.95 per nm².", "search": "The learned potential PET-MAD with D3 proposed poses from 80 starts and 24 further moves. DFT took a few steps in 7 trials, and went on to relax 2. The search was for the whole molecule, and didn't look for its reactions, whose products may lie much lower. Starts were put in contact, so a barrier may lie between the gas and a structure here.", "known_errors": "Against 25 measured energies of small molecules on bare MgO, TiO₂ and ZnO, r²SCAN+rVV10 passed our check. It missed them by 0.12 eV on average (20% of their mean), always binding too strongly, and changes between like cases by 0.08 eV (23%). The other methods' errors in the energies were 9% in rev-vdW-DF2, 17% in RPBE-D3, 24% in HSE06-D3 and 19% in ωB97M-V. In 76 adsorptions of molecules on silicon and, less often, its oxide and nitride, mostly weak ones, the mean differences from our values corrected to CCSD(T) were 8% (0.05 eV) for r²SCAN+rVV10, 10% for rev-vdW-DF2, 12% for ωB97M-V, 15% for RPBE-D3 and 17% for HSE06-D3. In 70 random cases, two searches that were at least as thorough as this one differed by over 0.05 eV in five (by up to 1.2 eV, or about 50%), and in a sixth only one of them found a minimum with the molecule whole. So a lower structure is missed in a few per cent or more. In 25 cases, 1.3 to 2 times the area moved the energy by 0.02 eV on average (1%), and 0.19 at most. In 27 cases on nine crystalline faces, a slab half as thick again moved it by 0.01 eV on average (1%) and 0.08 at most, but on rutile TiO₂(110) the thickness moved it by up to 0.3 eV (12%).", "notes": ["The energies here count from a higher, metastable form."], "adsorption_energy_eV": {"r²SCAN+rVV10": -1.43, "rev-vdW-DF2": -1.13, "RPBE-D3": -0.71, "HSE06-D3": -1.46, "ωB97M-V": -1.12}, "agreement": "The 5 functionals agree on the sign. They span 0.75 eV, or 52% of r²SCAN+rVV10's value.", "in_r²SCAN+rVV10": {"geometry": {"about": "A bond here is a distance within 0.4 Å of the sum of two covalent radii, or 0.3 Å with H.", "binding": "Its O is bonded to 1 Hf of the surface; its C is bonded to 1 Hf and 1 O of the surface. Within the slab 1 Hf–O bond opened and 1 Hf–O bond formed.", "bonds_to_the_surface": {"adsorbate O to surface Hf (which had bonds to 5 O)": {"ang": [2.1], "bond_index_ICOBI": [0.56]}, "adsorbate C to surface Hf (which had bonds to 6 O)": {"ang": [2.23], "bond_index_ICOBI": [0.55]}, "adsorbate C to surface O (which had bonds to 2 Hf)": {"ang": [1.32], "bond_index_ICOBI": [1.26]}}, "height_of_its_lowest_C_over_the_outermost_O_ang": 0.19, "its_most_changed_bonds_free_and_adsorbed_ang": {"C–O": [[1.126, 1.268]]}, "largest_move_in_the_slab_but_for_H_ang": {"O": 1.81}, "shortest_distance_to_its_periodic_images_ang": 9.38}, "parts_of_the_energy_eV": {"straining_the_slab": 1.82, "straining_the_adsorbate": 0.89, "joining_the_two_in_those_shapes": -4.14}, "rVV10's_term_within_the_whole_eV": -0.2, "bader_charges_e": {"net_on_the_adsorbate's_atoms": -0.09, "at_its_closest_bonds_before_and_after": {"adsorbate O": [-1.21, -1.29], "surface Hf (which had bonds to 5 O)": [2.65, 2.64], "surface Hf (which had bonds to 6 O)": [2.67, 2.63], "adsorbate C": [1.21, 1.2]}}, "dipole_of_the_free_adsorbate_debye": 0.18, "shift_of_the_vacuum_level_on_adsorption_eV": 0.22, "vibrations": {"about": "Harmonic and unscaled. The slab is fixed but for atoms bonded to the adsorbate (unless 6.5 or more times as heavy as their partner), so some modes are partly the slab's. The zero-point change is with all of it fixed. The adsorbed list has only modes with over 12% of their kinetic energy on the adsorbate. Modes against the surface are rough, and those under 100 cm⁻¹ aren't listed.", "free_per_cm": [2196], "adsorbed_per_cm": [1461, 1176, 757, 421, 343, 337, 303, 241, 136], "change_of_zero_point_energy_on_adsorption_eV": 0.11}, "other_relaxed_structures": [{"binding": "Its C is bonded to 1 Hf and 1 O of the surface; its O is bonded to 2 Hf of the surface. Within the slab 1 Hf–O bond opened and 1 Hf–O bond formed.", "closest_bonds": ["adsorbate C to surface Hf (which had bonds to 5 O), 2.33 Å", "adsorbate O to surface Hf (which had bonds to 5 O), 2.31 Å"], "energy_from_the_same_zero_eV": -1.08}], "structure": {"about": "In Å, from the slab's nearest atom, with z along the outward normal.", "cell_ang": [[10.179, 0.0, 0.0], [0.0, 10.368, 0.0], [0.0, 0.0, 27.0]], "adsorbate": ["C -1.29 -0.25 -0.05", "O -2.14 0.61 0.34"], "nearest_atoms_of_the_slab": ["O 0.00 0.00 0.00", "Hf -3.52 1.43 -1.00", "Hf -0.24 -1.72 -1.37", "O -2.11 2.53 -1.80", "O -1.31 -0.59 -3.04", "O -1.94 -2.75 -1.86", "O -4.10 -0.22 -2.05", "O -4.69 2.64 -0.10", "O 1.14 -0.41 -2.35", "O 0.71 -3.03 -0.21", "Hf 1.67 1.19 -1.03", "O 0.60 2.69 -0.21", "Hf -0.64 3.83 -1.26"]}}, "orbital_levels_from_the_vacuum_eV": {"about": "A thin slab's edges differ from a thick crystal's, and may be those of either face. An empty level within 1.2 eV of the vacuum is left out.", "r²SCAN+rVV10": {"clean_slab_over_the_whole_zone": {"highest_filled": -7.39, "lowest_empty": -3.16}, "free_adsorbate": {"highest_filled": -9.43, "lowest_empty": -1.61}, "with_the_adsorbate_on_the_mesh": {"highest_filled": -6.89, "lowest_empty": -3.4, "shares_of_those_on_the_adsorbate": [0.57, 0.47]}}, "HSE06": {"clean_slab_over_the_whole_zone": {"highest_filled": -8.09, "lowest_empty": -2.76}, "free_adsorbate": {"highest_filled": -10.32}, "with_the_adsorbate_on_the_mesh": {"highest_filled": -7.56, "lowest_empty": -3.0, "shares_of_those_on_the_adsorbate": [0.57, 0.0]}}}, "runs_below": "They are those on the slab with its adsorbate, and any that ran out of memory. The references' had like inputs, and are left out with their warnings. The first steps were stopped after six on purpose, which the DFT code can call a failure.", "run_times": ["search for poses with the learned potential PET-MAD-S 1.6.0 and D3 (98 atoms): 458 s on 16 vCPUs (Intel Xeon).", "r²SCAN+rVV10 first steps from several poses in the DFT code, 2 runs (98 atoms): 175 to 307 s each on 8 vCPUs (AMD EPYC).", "r²SCAN+rVV10 relaxation (98 atoms): 156 s on 8 vCPUs (AMD EPYC).", "r²SCAN+rVV10 forces at displaced structures, for vibrations, in the DFT code (98 atoms): 608 s on 8 vCPUs (AMD EPYC).", "r²SCAN+rVV10 single point, 2 runs (98 atoms): 318 to 490 s each on 8 vCPUs (AMD EPYC).", "rev-vdW-DF2 and RPBE single points (98 atoms): 34 s on 8 vCPUs (AMD EPYC).", "HSE06 single point (98 atoms): 13 s on one H200.", "ωB97M-V single point (98 atoms): 26 s on one H200."]}